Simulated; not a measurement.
{"formula": "Sc8Ru2Sn", "space_group": "Imm2", "property": "electric field gradients and quadrupole couplings", "method": {"name": "r²SCAN", "program": "dft", "known_error": "In our tests on 74 crystals, 83 quadrupole couplings of various elements lay typically 10% from the measured ones, and within 25% four times in five, though small ones can be far off."}, "notes": ["The gradients are for atoms at rest. Vzz is the tensor's principal value of largest size. A coupling is the size of eQVzz/h, for the isotope's tabulated quadrupole moment Q (Stone, IAEA, INDC(NDS)-0833, 2021). A site's number counts its element's sites in the structure's order.", "Spin–orbit coupling is left out, which can move the gradients at and beside Sn. In our tests it moved some heavy elements' by next to nothing, and Bi's in Bi₂Se₃ by over half."], "caution": "Some of these results are doubtful; see the notes after them.", "values": {"sites": {"Sc1": {"Vzz_1e21_V_per_m2": -2.48, "asymmetry": 0.77, "Vzz_axis": "along b", "isotope": "45Sc", "quadrupole_coupling_size_MHz": 13.2, "highest_NQR_line_MHz": 2.65}, "Sc2": {"Vzz_1e21_V_per_m2": -5.26, "asymmetry": 0.32, "Vzz_axis": "along b", "isotope": "45Sc", "quadrupole_coupling_size_MHz": 28.0, "highest_NQR_line_MHz": 5.93}, "Sc3": {"Vzz_1e21_V_per_m2": -2.0, "asymmetry": 0.67, "Vzz_axis": "towards a neighbouring Ru", "isotope": "45Sc", "quadrupole_coupling_size_MHz": 10.6, "highest_NQR_line_MHz": 2.17}, "Sc4": {"Vzz_1e21_V_per_m2": 4.27, "asymmetry": 0.14, "Vzz_axis": "at 78° to its shortest bond (to Ru)", "isotope": "45Sc", "quadrupole_coupling_size_MHz": 22.7, "highest_NQR_line_MHz": 4.86}, "Sc5": {"Vzz_1e21_V_per_m2": -3.28, "asymmetry": 0.36, "Vzz_axis": "towards a neighbouring Ru", "isotope": "45Sc", "quadrupole_coupling_size_MHz": 17.5, "highest_NQR_line_MHz": 3.69}, "Ru": {"Vzz_1e21_V_per_m2": 6.97, "asymmetry": 0.82, "isotope": "101Ru", "quadrupole_coupling_size_MHz": 77.5, "highest_NQR_line_MHz": 21.1}, "Sn": {"Vzz_1e21_V_per_m2": -3.55, "asymmetry": 0.57}}}, "structure": {"cell": {"a": 4.899, "b": 14.77, "c": 6.496}, "sites": [["Sc", "2a", 0, 0, 0], ["Sc", "2b", 0, 0.5, 0.2385], ["Sc", "4d", 0, 0.1736, 0.6549], ["Sc", "4d", 0, 0.2102, 0.114], ["Sc", "4d", 0, 0.3864, 0.7922], ["Ru", "4d", 0, 0.3302, 0.4165], ["Sn", "2a", 0, 0, 0.4427]], "relaxed_in": "r²SCAN", "starting_structure": "a calculated one from the Alexandria database"}, "ground_state": {"method": "r²SCAN", "program": "dft", "energy_above_hull_meV_per_atom": 64, "magnetic_order": "none"}, "notes_on_the_results": {"notes": ["At Ru and Sn, a coarser mesh of k-points may change the gradient by up to a quarter, or by 0.04 × 10²¹ V/m² where it is small.", "Where the asymmetry is near 1, Vzz's sign and axis say little."]}, "run_times": {"this_property": ["r²SCAN single point with electric field gradients, 2 runs (11 atoms): 13 s (432 k-points) and 31 s (960 k-points) on 16 vCPUs (AMD EPYC)."]}}